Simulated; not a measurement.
{"formula": "RbC8", "space_group": "Fddd", "property": "Seebeck coefficient against doping and temperature", "of": {"carriers": "holes"}, "method": {"name": "Boltzmann equation at a constant relaxation time, on r²SCAN's bands with spin–orbit coupling", "program": "Our DFT code and BoltzTraP2 26.3.1", "known_error": "In our tests on six undoped semimetals at 300 K, it had the wrong sign in four, and missed the measured coefficients by 9 to 177 μV/K. In later tests with our DFT code on ScAs and WSi₂, whose bands overlap by over 1 eV, it had the right signs, and missed their small coefficients by up to 7 μV/K. Our only test on a doped crystal whose bands overlap by over 0.1 eV in r²SCAN was Cu₃SbSe₄, which is really a semiconductor, and there it missed measured coefficients by up to 340 μV/K. Our checks add no k-points between the lines that a note describes, so a value can occasionally be off by several times what they show, above all where many bands cross near an edge, as in a supercell."}, "notes": ["Each mass is that of one parabolic band with as many holes and the same conductivity or Seebeck coefficient. Those are of the holes alone, and count the undoped crystal's own among them. The Seebeck mass is null where no such band was found.", "While one sign of carrier conducts, the coefficient depends on how the relaxation time changes with energy, and not on its length. The second set of values has scattering in proportion to the density of states, which in doped crystals missed measurements by more, nearly always falling short, and sometimes had the wrong sign. Among undoped semimetals it had the measured sign in CoSi, NbP, NbAs, TaAs and ScAs, but on r²SCAN's bands not in Fe₂VAl.", "Doping only moves the Fermi level in the static crystal's bands, which is crude at 10²¹ per cm³. Phonon drag and polarons are left out, and whether the crystal can be so doped or so heated isn't calculated."], "caution": "Some of these results are doubtful; see the notes after them.", "structure": {"origin_choice": 2, "cell": {"a": 4.949, "b": 8.572, "c": 22.651}, "sites": [["Rb", "8a", 0.125, 0.125, 0.125], ["C", "32h", 0.1249, 0.2917, 0.5012], ["C", "32h", 0.125, 0.2916, 1]], "relaxed_in": "r²SCAN", "starting_structure": "a calculated one from the Materials Project"}, "values": {"net_doping_per_cm3": [1e+18, 1e+19, 1e+20, 1e+21], "seebeck_coefficient_microvolt_per_K": {"300 K": [-7, -7, -7, -7], "600 K": [-13, -13, -14, -15], "900 K": [-20, -20, -20, -23]}, "seebeck_coefficient_with_scattering_by_density_of_states_microvolt_per_K": {"300 K": [2, 2, 2, -4], "600 K": [-5, -5, -5, -9], "900 K": [-9, -9, -9, -10]}, "seebeck_coefficient_by_axis_microvolt_per_K": {"a": {"300 K": [-7, -7, -7, -8], "600 K": [-14, -14, -15, -17], "900 K": [-22, -22, -22, -25]}, "b": {"300 K": [-7, -7, -7, -7], "600 K": [-13, -13, -13, -15], "900 K": [-19, -19, -20, -22]}, "c": {"300 K": [-2, -2, -2, null], "600 K": [-2, -2, -2, null], "900 K": [-2, -2, -3, -11]}}, "conductivity_over_relaxation_time_1e18_per_ohm_m_s": {"300 K": [320, 320, 320, 300], "600 K": [320, 320, 320, 300], "900 K": [320, 320, 320, 300]}, "conductivity_over_relaxation_time_by_axis_1e18_per_ohm_m_s": {"a": {"300 K": [470, 470, 470, 440], "600 K": [470, 470, 470, 440], "900 K": [470, 470, 470, 440]}, "b": {"300 K": [470, 470, 470, 440], "600 K": [470, 470, 470, 440], "900 K": [470, 470, 460, 440]}, "c": {"300 K": [22, 22, 22, null], "600 K": [22, 22, 22, null], "900 K": [21, 21, 21, 20]}}, "undoped_seebeck_coefficient_microvolt_per_K": {"300 K": -7, "600 K": -13, "900 K": -20}, "undoped_seebeck_coefficient_with_scattering_by_density_of_states_microvolt_per_K": {"300 K": 2, "600 K": -5, "900 K": -9}, "undoped_seebeck_coefficient_by_axis_microvolt_per_K": {"a": {"300 K": -7, "600 K": -14, "900 K": -22}, "b": {"300 K": -7, "600 K": -13, "900 K": -19}, "c": {"300 K": -2, "600 K": -2, "900 K": -2}}, "undoped_conductivity_over_relaxation_time_1e18_per_ohm_m_s": {"300 K": 320, "600 K": 320, "900 K": 320}, "undoped_conductivity_over_relaxation_time_by_axis_1e18_per_ohm_m_s": {"a": {"300 K": 470, "600 K": 470, "900 K": 470}, "b": {"300 K": 470, "600 K": 470, "900 K": 470}, "c": {"300 K": 22, "600 K": 22, "900 K": 21}}, "undoped_carriers_of_each_sign_per_cm3": {"300 K": 3.3e+21, "600 K": 3.3e+21, "900 K": 3.4e+21}, "fermi_level_below_the_valence_band_top_eV": {"300 K": [1.4, 1.4, 1.41, 1.47], "600 K": [1.4, 1.4, 1.41, 1.47], "900 K": [1.4, 1.4, 1.41, 1.47]}, "conductivity_mass_in_electron_masses": {"300 K": [0.55, 0.55, 0.56, 0.63], "600 K": [0.57, 0.57, 0.58, 0.66], "900 K": [0.59, 0.6, 0.6, 0.69]}, "seebeck_mass_in_electron_masses": {"300 K": [null, null, null, null], "600 K": [null, null, null, null], "900 K": [null, null, null, null]}, "overlap_of_these_bands_eV": 2.93}, "ground_state": {"method": "r²SCAN", "program": "our DFT code", "energy_above_hull_meV_per_atom": 0, "magnetic_order": "none"}, "notes_on_the_results": {"notes": ["The undoped crystal's own electrons and holes change the coefficient by 10 μV/K or more up to 10²¹ per cm³ at 300 K, up to 10²¹ at 600 K and up to 10²¹ at 900 K, and the second set's often at heavier doping and lower temperature too. Those values, of which some even have their sign reversed, hang on the overlap, and on giving electrons and holes the same relaxation time. r²SCAN can close a real gap. HSE06 gives these bands no gap.", "The bands have an overlap of 2.93 eV, against an overlap of 2.69 eV without spin–orbit coupling. A narrow gap or an overlap can change much with the method, and these results with it.", "Within 0.3 eV of their top, the valence bands have maxima at the zone-boundary point k = (0, 1, 1) (one valley) and at the zone-boundary point k = (0.5, 0.5, 0.5) (4 valleys, 0.02 eV lower). Here k is in the reciprocal axes of the conventional cell. Valleys with a barrier of under 15 meV between them count as one. Where two bands cross, the interpolation can make the crossing look like a valley.", "The sums count the calculated bands' states within 1.2 eV of the band edges, with BoltzTraP2's limit on the Fermi function's argument (fd._FD_XMAX) set to 60. For the second set, our script finds the mean squared velocity at each energy in bins of 0.005 meV, on up to eight randomly shifted k-meshes.", "BoltzTraP2 interpolated the bands from 1,157 k-points that symmetry leaves distinct, and misses further points in and around the overlap by about 9 meV. The crystal's lattice planes lie up to 11.3 Å apart, so each k-point near a band edge was put on a line of 12 across the zone, at right angles to those planes. As a check, the sums were repeated with lines of half as many, and with a Fourier series that is smoother from one line to the next, and on a coarser mesh of the interpolated bands, each time with other random shifts. That changes the given tables of Seebeck coefficients and conductivities by 5% or less, with a coefficient's size taken as at least 86 μV/K and at most 500. Any that it changes by over 5%, or doesn't give, is null, as is an axis's coefficient wherever its conductivity is. So is any mass or power factor that rests on one, or itself changes by over 10%, or whose best doping isn't settled.", "If the real crystal has a gap, even HSE06 may leave it too narrow or closed, since the structure was relaxed without one, which can move the bonds that set it.", "The undoped values hang on the overlap, and the coefficient above all on the assumption that electrons and holes have the same relaxation time. At 300 K the two sets disagree even in its sign, so the bands alone don't settle it.", "The values without an axis are for grains of all orientations side by side. It can conduct under 5% as well along c as it does at best, so the coefficient there is of little use, and a few carriers of the other sign can set it.", "No doping that was calculated gives the coefficient the carriers' own sign, so they have no power factor.", "The remaining notes are on the crystal's structure and ground state.", "An estimate puts this formula's other structure higher. It rests on a stored DFT result in VASP's r²SCAN, shifted by a fit to the scale of our DFT code's r²SCAN. Only the shift depends on a structure that a learned potential relaxed."]}, "run_times": {"this_property": ["Our DFT code, r²SCAN+SOC single point with band energies, 4 runs (18 atoms, 225 k-points): from 27 s (bands at 50 k-points) to 73 s (bands at 270 k-points) on 16 vCPUs (AMD EPYC), summing to 3.4 min.", "Our DFT code, r²SCAN+SOC single point with band energies, 2 runs (18 atoms, 225 k-points, bands at 174 k-points): 70 to 79 s each on 16 vCPUs (Intel Xeon).", "BoltzTraP2, band interpolation and Boltzmann transport, 4 runs (18 atoms, 10 bands): from 40 s to 72 s (both of those: 1,157 irreducible k-points) on 4 vCPUs (Intel Xeon), summing to 4.0 min.", "BoltzTraP2, band interpolation and search for valleys (18 atoms, 10 bands, 815 irreducible k-points): 25 s on 4 vCPUs (Intel Xeon).", "Together these used 1.9 vCPU-hours."]}}